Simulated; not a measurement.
{"material": "amorphous SiO₂/largely crystalline HfO₂ with an oxide layer of 75% Eu and 25% U", "family": "dipole layers between amorphous silica and largely crystalline hafnia", "design": {"dopant": "Eu", "codopant": "U", "share": 25}, "added_cations_1e14_per_cm2": {"Eu": 5.44, "U": 1.81}, "method": "Learned potentials made this structure. NEP89 quenched the two films, and PET-MAD relaxed them, and then, with every mass set to 25 u, melted the middle of the stack at 5000 K, held it at 3200 K for 4.5 ps, cooled it to 1400 K in 9 ps and then to 100 K, and relaxed it. r²SCAN in VASP at 420 eV (PAW, Γ point, dipole correction) then relaxed it for up to 12 steps, towards 0.12 eV/Å. Atoms tagged 0 stayed where the potentials put them, and those tagged 2 moved as one body. A threshold shift is the vacuum step of a blank, which is the same stack with a layer of HfO₂, less this stack's. The learned potential is poor for open 4f shells, so it melted Y in place of Eu, and only the DFT relaxation tells the two apart. There Eu is trivalent, with its 4f electrons held in the core, so their levels are left out of the gap. Our DFT code has no PAW file of Eu, Gd or Yb with 4f in the core, so VASP calculated these cells. The undoped ones are our DFT code's.", "check_against_measurements": "This method missed its check: for six elements, differences between mean shifts were 0.32 V off, where 0.25 was allowed and predicting no change gives 0.44. That supports a large change's direction, and not its size. The other quantities are unchecked. No measured shift was compared for Eu. No measured shift was compared for U.", "limits": "There is no silicon channel, gate metal or fixed charge, and the layer was put at the interface by hand. The potentials have no explicit long-range electrostatics. PET-MAD's energies favour large dipoles more than r²SCAN's do, so it probably exaggerates differences between layers. The slab's free faces can set its gap. The melt's height is fixed by an assumed volume for each oxide, which the added thickness mostly repeats.", "note": "This is one small glass. Its step scatters from glass to glass by 0.6 to 1.2 V, depending on the layer, so only the mean of many is a prediction. A state's shares are of its weight inside VASP's PAW spheres, and another division would give other shares.", "zero_of_the_shifts": "The blank only adds HfO₂ to HfO₂, which should shift nothing, yet its vacuum step lies 0.26 ± 0.05 V from that of the stack with no layer, for an unknown cause. So the zero of these shifts is unsure by about that much, and those from the blank were mostly more negative than the measured ones.", "threshold_shift_of_all_cells_V": {"mean": -0.337, "standard_error": 0.071, "cells": 123, "mean_from_the_stack_with_no_layer": -0.099}, "r2SCAN": {"vacuum_step_hafnia_less_silica_eV": -1.155, "slab_gap_eV": 1.745, "highest_filled_state_shares": {"Si": 0.0, "O": 0.96, "Hf": 0.0, "U": 0.01, "Eu": 0.03}, "lowest_empty_state_shares": {"Si": 0.0, "O": 0.07, "Hf": 0.02, "U": 0.91, "Eu": 0.0}, "threshold_shift_V": -0.461, "largest_force_left_eV_per_angstrom": 0.243, "dopants": {"Eu": {"effective_coordination_number": 5.08, "oxygen_bond_angstrom": 2.305, "share_of_its_oxygens_on_Si": 0.5, "share_of_its_oxygens_on_Hf": 0.41}, "U": {"effective_coordination_number": 5.96, "oxygen_bond_angstrom": 2.089, "share_of_its_oxygens_on_Si": 0.0, "share_of_its_oxygens_on_Hf": 0.83}}, "Si_O_Si_bridges": 41, "oxygens_on_one_Si": 14, "O_O_bonds": 0}, "structure_from_the_learned_potentials": {"cell_angstrom": [10.5, 10.5, 30.0], "elements": "Si O Si O O O O O O Si O O O O Si Si O Si O Si O O O O Si O Si Si O O Si O O Si Si Si O O O Si O Si O O O Si Si Si Si O O O O O O O O O O O Si Si O O Si O O Si O O O O Hf O O O O O O O O O O O Hf Hf Hf O Hf O O O O O Hf Hf O O Hf O Hf O O O Hf O O O O Hf Hf O O Hf O O O O Hf Hf O O Hf Hf O O Hf O O Hf O O O Hf Hf O O O Hf O Hf O Hf O U Eu O O O O O O O Eu O Eu U Eu O O O O Eu O Eu O O", "tags": "11101010110010101110000110000110000010011010110111100110111000100001110011112122211211121222111221212222121122212221211121121112211112211221222211111111111111111111111", "positions_angstrom": [[8.587, 8.538, 15.162], [10.347, 1.015, 10.376], [7.484, 3.438, 18.212], [9.895, 1.526, 6.354], [8.749, 5.289, 14.966], [2.95, 8.216, 5.632], [5.789, 3.38, 18.334], [3.954, 6.67, 9.056], [0.174, 2.49, 12.535], [9.987, 1.135, 11.96], [7.539, 0.433, 5.585], [5.524, 9.154, 5.557], [6.195, 9.765, 12.314], [8.316, 4.594, 7.997], [6.75, 9.006, 11.047], [4.426, 3.384, 8.88], [10.346, 2.305, 15.149], [6.973, 5.294, 8.685], [2.153, 2.291, 10.512], [0.412, 2.685, 6.897], [1.203, 8.597, 7.543], [1.874, 0.763, 8.521], [1.94, 2.366, 6.48], [6.36, 6.744, 8.15], [8.159, 6.256, 11.407], [10.326, 4.081, 6.332], [7.068, 9.426, 6.027], [8.041, 10.284, 8.626], [0.317, 2.795, 8.526], [5.591, 8.408, 10.087], [3.366, 2.745, 11.502], [9.375, 7.399, 7.577], [2.1, 6.208, 7.126], [9.219, 7.242, 5.96], [4.06, 9.236, 6.286], [2.875, 1.327, 7.331], [7.285, 7.67, 14.551], [3.12, 4.274, 8.551], [8.546, 5.795, 5.635], [0.588, 8.869, 13.309], [7.999, 4.832, 17.598], [1.636, 7.568, 6.353], [7.81, 7.823, 11.387], [5.764, 4.244, 8.526], [7.387, 5.466, 10.238], [7.409, 6.038, 14.368], [8.265, 1.59, 6.462], [5.117, 7.723, 8.712], [0.555, 6.95, 10.827], [4.63, 3.018, 10.464], [7.572, 10.124, 10.142], [0.289, 7.352, 5.427], [3.415, 0.221, 6.287], [0.158, 10.305, 12.648], [4.131, 5.146, 17.062], [9.588, 9.929, 8.291], [9.77, 6.031, 11.304], [8.798, 7.646, 16.515], [1.717, 9.128, 14.439], [7.849, 1.303, 8.041], [10.303, 8.498, 8.34], [2.657, 5.803, 8.601], [1.571, 6.099, 9.847], [7.112, 9.356, 7.659], [8.732, 4.411, 6.453], [4.313, 8.902, 7.838], [8.168, 8.371, 5.426], [1.026, 1.724, 9.53], [3.901, 1.599, 12.536], [10.46, 8.121, 9.88], [4.19, 2.051, 7.977], [7.878, 3.098, 5.961], [4.253, 9.763, 18.948], [7.677, 8.478, 20.825], [0.748, 5.862, 20.939], [2.504, 5.8, 19.018], [0.749, 4.217, 24.574], [4.373, 3.14, 20.595], [4.25, 4.217, 24.574], [0.75, 9.466, 24.574], [9.502, 1.808, 22.564], [4.238, 8.37, 20.397], [7.755, 0.701, 20.918], [7.75, 9.465, 24.573], [7.718, 9.76, 19.342], [4.284, 4.656, 19.186], [6.067, 7.171, 20.409], [4.251, 9.465, 24.574], [2.444, 7.28, 20.426], [6.001, 9.783, 22.754], [5.999, 1.81, 22.564], [9.501, 9.782, 22.753], [0.749, 8.381, 20.717], [7.73, 2.999, 19.811], [2.114, 8.632, 16.36], [2.5, 8.315, 24.145], [4.247, 7.025, 24.512], [5.658, 6.088, 18.77], [9.501, 3.066, 24.146], [6.236, 8.516, 18.64], [4.251, 5.65, 23.044], [7.752, 4.216, 24.574], [7.753, 7.024, 24.514], [4.252, 1.776, 24.521], [9.452, 7.189, 20.466], [2.5, 4.535, 22.756], [7.687, 2.332, 17.037], [2.574, 0.47, 19.01], [9.501, 4.53, 22.752], [6.001, 3.065, 24.147], [9.501, 8.315, 24.145], [0.824, 3.125, 20.791], [0.75, 7.024, 24.518], [4.252, 0.403, 23.048], [2.495, 7.061, 22.56], [4.278, 5.859, 20.915], [0.751, 1.775, 24.52], [4.279, 0.631, 20.917], [9.613, 5.888, 16.786], [0.699, 9.755, 19.151], [2.502, 1.813, 22.566], [9.755, 8.277, 14.053], [9.552, 1.934, 20.389], [2.5, 3.067, 24.149], [2.593, 3.26, 18.867], [2.232, 8.432, 18.661], [2.604, 1.894, 20.441], [6.002, 4.533, 22.756], [6.001, 7.058, 22.562], [5.961, 1.91, 20.41], [5.952, 0.521, 18.96], [9.372, 0.56, 18.885], [7.757, 5.974, 20.886], [7.752, 0.4, 23.047], [0.75, 5.652, 23.044], [1.023, 6.936, 16.366], [9.989, 3.005, 18.686], [7.751, 1.774, 24.516], [0.752, 0.403, 23.047], [3.493, 7.09, 15.555], [7.753, 5.65, 23.045], [9.504, 7.058, 22.562], [6.0, 8.316, 24.144], [2.502, 9.787, 22.757], [0.851, 4.437, 19.144], [6.16, 1.353, 12.553], [9.407, 8.627, 18.998], [4.086, 9.105, 17.036], [6.119, 5.514, 15.199], [7.566, 5.587, 12.791], [1.264, 4.76, 14.47], [6.731, 2.664, 14.196], [8.344, 10.06, 15.547], [5.632, 3.462, 15.889], [3.454, 3.379, 15.354], [8.947, 3.203, 13.83], [2.517, 5.291, 15.784], [5.392, 7.154, 16.819], [9.935, 6.018, 18.82], [0.774, 4.549, 17.074], [2.821, 3.897, 12.444], [1.066, 7.759, 12.164], [1.89, 2.602, 13.929], [0.745, 9.996, 17.068], [9.513, 1.033, 16.624], [8.428, 1.444, 12.325], [0.706, 0.626, 20.809]]}, "structure_after_r2SCAN": {"cell_angstrom": [10.5, 10.5, 30.0], "elements": "Si O Si O O O O O O Si O O O O Si Si O Si O Si O O O O Si O Si Si O O Si O O Si Si Si O O O Si O Si O O O Si Si Si Si O O O O O O O O O O O Si Si O O Si O O Si O O O O Hf O O O O O O O O O O O Hf Hf Hf O Hf O O O O O Hf Hf O O Hf O Hf O O O Hf O O O O Hf Hf O O Hf O O O O Hf Hf O O Hf Hf O O Hf O O Hf O O O Hf Hf O O O Hf O Hf O Hf O U Eu O O O O O O O Eu O Eu U Eu O O O O Eu O Eu O O", "tags": "11101010110010101110000110000110000010011010110111100110111000100001110011112122211211121222111221212222121122212221211121121112211112211221222211111111111111111111111", "positions_angstrom": [[8.647, 8.315, 15.2], [10.431, 0.907, 10.353], [7.582, 3.193, 18.21], [9.895, 1.526, 6.354], [8.818, 5.118, 14.982], [2.95, 8.216, 5.632], [5.892, 3.132, 18.338], [3.954, 6.67, 9.056], [0.25, 2.345, 12.497], [10.054, 0.988, 11.928], [7.539, 0.433, 5.585], [5.524, 9.154, 5.557], [6.233, 9.718, 12.326], [8.316, 4.594, 7.997], [6.77, 8.948, 11.055], [4.426, 3.384, 8.88], [10.471, 2.016, 15.127], [6.968, 5.296, 8.67], [2.146, 2.382, 10.469], [0.412, 2.685, 6.897], [1.203, 8.597, 7.543], [1.874, 0.763, 8.521], [1.94, 2.366, 6.48], [6.352, 6.737, 8.117], [8.172, 6.197, 11.403], [10.326, 4.081, 6.332], [7.068, 9.426, 6.027], [8.041, 10.284, 8.626], [0.317, 2.795, 8.526], [5.618, 8.371, 10.081], [3.369, 2.712, 11.489], [9.375, 7.399, 7.577], [2.1, 6.208, 7.126], [9.219, 7.242, 5.96], [4.06, 9.236, 6.286], [2.875, 1.327, 7.331], [7.32, 7.446, 14.649], [3.12, 4.274, 8.551], [8.546, 5.795, 5.635], [0.623, 8.729, 13.326], [8.084, 4.593, 17.582], [1.636, 7.568, 6.353], [7.824, 7.766, 11.412], [5.764, 4.244, 8.526], [7.367, 5.456, 10.227], [7.465, 5.829, 14.37], [8.265, 1.59, 6.462], [5.119, 7.717, 8.705], [0.557, 6.909, 10.804], [4.648, 2.994, 10.462], [7.57, 10.091, 10.144], [0.289, 7.352, 5.427], [3.415, 0.221, 6.287], [0.219, 10.177, 12.66], [4.177, 4.882, 17.048], [9.588, 9.929, 8.291], [9.776, 5.982, 11.252], [8.94, 7.411, 16.527], [1.743, 8.963, 14.476], [7.849, 1.303, 8.041], [10.303, 8.498, 8.34], [2.657, 5.803, 8.601], [1.571, 6.072, 9.829], [7.112, 9.356, 7.659], [8.732, 4.411, 6.453], [4.313, 8.902, 7.838], [8.168, 8.371, 5.426], [1.039, 1.728, 9.521], [3.845, 1.431, 12.399], [10.468, 8.103, 9.879], [4.19, 2.051, 7.977], [7.878, 3.098, 5.961], [4.371, 9.484, 18.962], [7.777, 8.172, 20.822], [0.852, 5.554, 20.924], [2.617, 5.509, 19.04], [0.867, 3.901, 24.551], [4.483, 2.835, 20.567], [4.368, 3.901, 24.551], [0.868, 9.15, 24.552], [9.62, 1.492, 22.542], [4.344, 8.072, 20.392], [7.868, 0.403, 20.913], [7.868, 9.149, 24.551], [7.825, 9.459, 19.362], [4.391, 4.372, 19.173], [6.169, 6.869, 20.402], [4.369, 9.149, 24.551], [2.568, 6.992, 20.422], [6.119, 9.467, 22.732], [6.117, 1.494, 22.542], [9.619, 9.466, 22.731], [0.868, 8.072, 20.717], [7.825, 2.688, 19.796], [2.21, 8.387, 16.367], [2.618, 7.999, 24.122], [4.365, 6.709, 24.489], [5.75, 5.806, 18.762], [9.619, 2.75, 24.124], [6.325, 8.249, 18.663], [4.369, 5.334, 23.021], [7.87, 3.9, 24.552], [7.871, 6.708, 24.492], [4.37, 1.46, 24.498], [9.549, 6.897, 20.463], [2.618, 4.219, 22.733], [7.777, 2.107, 17.008], [2.689, 0.176, 19.021], [9.619, 4.214, 22.729], [6.119, 2.749, 24.125], [9.619, 7.999, 24.122], [0.929, 2.818, 20.782], [0.868, 6.708, 24.495], [4.37, 0.087, 23.026], [2.613, 6.745, 22.538], [4.405, 5.553, 20.903], [0.869, 1.459, 24.497], [4.394, 0.328, 20.903], [9.711, 5.65, 16.805], [0.813, 9.448, 19.176], [2.62, 1.497, 22.543], [9.775, 8.124, 14.036], [9.649, 1.632, 20.392], [2.618, 2.751, 24.126], [2.688, 2.966, 18.873], [2.346, 8.132, 18.662], [2.726, 1.59, 20.436], [6.12, 4.217, 22.733], [6.119, 6.742, 22.54], [6.068, 1.617, 20.415], [6.061, 0.238, 18.971], [9.489, 0.262, 18.92], [7.867, 5.675, 20.869], [7.87, 0.084, 23.024], [0.868, 5.336, 23.022], [1.124, 6.667, 16.337], [10.046, 2.752, 18.707], [7.869, 1.458, 24.494], [0.87, 0.087, 23.025], [3.548, 6.845, 15.538], [7.871, 5.334, 23.022], [9.622, 6.742, 22.54], [6.118, 8.0, 24.121], [2.62, 9.471, 22.734], [0.965, 4.151, 19.17], [6.189, 1.352, 12.308], [9.515, 8.339, 19.025], [4.16, 8.899, 17.035], [6.173, 5.253, 15.149], [7.636, 5.476, 12.779], [1.267, 4.468, 14.515], [6.793, 2.501, 14.083], [8.358, 9.816, 15.617], [5.719, 3.171, 15.873], [3.488, 3.13, 15.353], [9.057, 3.03, 13.844], [2.588, 5.032, 15.746], [5.508, 6.93, 16.786], [10.018, 5.734, 18.823], [0.877, 4.304, 17.098], [2.919, 3.803, 12.544], [1.097, 7.658, 12.157], [1.993, 2.209, 13.914], [0.853, 9.701, 17.11], [9.625, 0.771, 16.648], [8.5, 1.304, 12.258], [0.822, 0.328, 20.806]]}, "run_times": ["melt and quench of 2 cells with the learned potential PET-MAD, 64 runs (167 atoms): 3,577 to 6,317 s each on 4 vCPUs (AMD EPYC, Intel Xeon).", "r²SCAN relaxation in VASP, 128 runs (167 atoms): 1,064 to 16,756 s each on 16 vCPUs (AMD EPYC, Intel Xeon).", "HSE06 single point in VASP, 4 runs (167 atoms): 1,799 to 2,546 s each on 16 vCPUs (AMD EPYC)."]}